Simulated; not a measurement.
{"formula": "Co5Ni6Ir", "space_group": "Immm", "property": "Bader charges", "method": {"name": "r²SCAN, with Bader's analysis of the density", "program": "our DFT code", "known_error": "In our tests on over 100 crystals, our DFT code's and VASP's mean charges of an element differed by 0.01 e in the median, and by about 0.3 e at most, in perchlorates, where our DFT code's match a calculation with all the electrons."}, "notes": ["Sites are numbered by element in the order of the structure's list, and are given only where an element's atoms differ by 0.05 e or more.", "A Bader charge is not an oxidation state: in a salt it's usually smaller, and in an alloy it also counts how the atoms share the space.", "Our own script averages the atoms' charges, and gives any maximum of the density on a bond between two like atoms of a non-metal or metalloid to those atoms.", "Electrons between the atoms, as in an electride, count as an atom's unless the density has a maximum there.", "The values leave out spin–orbit coupling.", "The remaining notes are on the crystal's structure and ground state.", "r²SCAN puts the magnetic metals Cr, Fe and Co too low in energy beside many of their compounds, so one that has been made can seem unstable, most of all where that element is among its competing phases.", "The magnetic orders were compared without spin–orbit coupling, which is strong on Ir, and can change which is lowest.", "r²SCAN can give a metal moments that are too large, or that the real one lacks, and can choose the wrong order."], "values": {"mean_charges_e": {"Co": 0.2, "Ni": -0.06, "Ir": -0.65}, "charges_of_unlike_sites_e": {"Co1": 0.16, "Co2": 0.26, "Co3": 0.16, "Ni1": -0.02, "Ni2": -0.08}, "mean_basin_volumes_Å3": {"Co": 10.4, "Ni": 10.7, "Ir": 16.1}}, "structure": {"cell": {"a": 3.495, "b": 7.285, "c": 10.399}, "sites": [["Co", "2a", 0, 0, 0], ["Co", "4i", 0, 0, 0.3269], ["Co", "4j", 0.5, 0, 0.164], ["Ni", "4h", 0, 0.2546, 0.5], ["Ni", "8l", 0, 0.2476, 0.1679], ["Ir", "2d", 0.5, 0, 0.5]], "relaxed_in": "r²SCAN", "starting_structure": "a calculated one from the Alexandria database"}, "ground_state": {"method": "r²SCAN", "program": "our DFT code", "energy_above_hull_meV_per_atom": 15, "magnetic_order": "ferromagnetic"}, "run_times": {"this_property": ["Our DFT code, r²SCAN single point with Bader charges (12 atoms, 675 k-points, spin-polarised): 33 s on 16 vCPUs (AMD EPYC)."]}}